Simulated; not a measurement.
{"formula": "SrMg6In6", "space_group": "Immm", "property": "optical response and colour of a metal", "method": {"name": "r²SCAN", "program": "dft", "known_error": "In our tests on 21 metals, its reflectance near 633 nm missed the measured one by 4 percentage points in the median, but by 19 to 28 in copper, TiN and AuAl₂, and in an earlier test by 38 in VN."}, "notes": ["The spectrum is that of independent particles, without local fields or spin–orbit coupling. The free electrons' damping isn't calculated, but taken as 0.1 eV. The transitions between bands are smeared by 0.1 eV, and their lifetimes, which would smooth peaks and dips, are left out.", "A reflectance is a flat surface's at normal incidence, and the colour is that of its mirror reflection in daylight. They and ε are means over polarisations. The film is free-standing and has that mean ε, and the sunlight is AM1.5G. The sphere is far smaller than the wavelength, and a value for a range is a mean over photon energy. The dip is the lowest clear local minimum from 390 to 750 nm, and its place is only rough.", "The lowest plasmon is taken as the first energy at which ε₁ rises through zero with an ε₂ under 2, or under 5 if that zero is sharp. The strongest peak of energy loss can lie far higher. Over 8 eV ε₁ often grazes zero, so the plasmon can be many eV wide, and another zero could have counted. Its energy hasn't been tested against measurement."], "structure": {"cell": {"a": 6.189, "b": 9.846, "c": 10.478}, "sites": [["Sr", "2a", 0, 0, 0], ["Mg", "4h", 0, 0.2609, 0.5], ["Mg", "8k", 0.25, 0.25, 0.25], ["In", "4g", 0, 0.3508, 0], ["In", "4i", 0, 0, 0.3462], ["In", "4j", 0.5, 0, 0.1827]], "relaxed_in": "r²SCAN", "starting_structure": "a calculated one from the Alexandria database"}, "values": {"unscreened_plasma_energy_of_free_electrons_eV": 4.79, "least_unscreened_plasma_energy_over_polarisations_eV": 4.08, "polarisation_of_plasmon_and_onset": "along a", "lowest_plasmon_eV": 11.18, "interband_onset_eV": null, "reflectance_percent": {"450 nm": 77, "550 nm": 76, "633 nm": 75, "650 nm": 74}, "permittivity_at_633_nm": {"ε1": -22, "ε2": 30}, "dip_in_reflectance": {"wavelength_nm": 740, "reflectance_percent": 71}, "interband_ε2": {"0.5 eV": 139, "0.75 eV": 91, "1 eV": 53, "1.25 eV": 41, "1.5 eV": 35, "2 eV": 28, "3 eV": 9.7, "5 eV": 1.7}, "plasmonic_quality_−ε1/ε2_at_633_nm": 0.71, "colour_CIELAB": {"L*": 90, "a*": 0, "b*": -1, "C*": 1}, "sunlight_absorbed_by_an_opaque_piece_percent": 24, "daylight_through_a_10_nm_film_percent": 14, "width_of_hyperbolic_range_eV": 0.0, "absorption_of_a_small_sphere_in_water_um2_per_um3": {"400 to 700 nm": 8.9, "700 to 1350 nm": 2.9}, "mean_interband_ε2_from_800_to_2500_nm": 65}, "ground_state": {"method": "r²SCAN", "program": "dft", "energy_above_hull_meV_per_atom": 23, "magnetic_order": "none"}, "notes_on_the_results": {"notes": ["The free electrons' plasma energy is 4.79 eV (5.2 along a, 4.1 along b and 5.0 along c). The plasmon is given for light polarised along a, where the crystal conducts best. With the transitions between bands, the lowest plasmon lies at 11.18 eV, where that polarisation's ε₁ rises through zero and ε₂, with the free electrons' part, is 0.16.", "For light polarised along a, the ε₂ of the transitions between bands is already over 1 at 0.3 eV, the lowest energy that is looked at, so no onset is given. A clear window, in which it stays under 1 just above the plasmon, is looked for only where the plasmon lies under 5 eV.", "At 633 nm, depending on the polarisation, it reflects 74% along a, 74% along b and 76% along c, a contrast of 3 points by the unrounded values.", "The absorption of a small sphere of it in water has no strong, clear peak between 0.5 and 5 eV, but rises to 187 μm² per μm³ by 5 eV. The sphere's plasmon needs ε₁ near −3.5 and a small ε₂."]}, "run_times": {"this_property": ["r²SCAN single point with independent-particle optics (13 atoms, 180 k-points, 90-point k-mesh for the optics, 170 bands, k·p interpolation between the k-points): 2.5 min on 4 vCPUs (AMD EPYC)."]}}